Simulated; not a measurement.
{"formula": "CdSb2", "space_group": "I4_122", "property": "Seebeck coefficient against doping and temperature", "of": {"carriers": "holes"}, "method": {"name": "Boltzmann equation at a constant relaxation time, on HSE06's bands with spin–orbit coupling, as our own script fitted them to its levels and r²SCAN's", "program": "The DFT code and BoltzTraP2 26.3.1", "known_error": "In our tests on five undoped semimetals at 300 K, it had the wrong sign in two, and missed the measured coefficients by 8 to 79 μV/K, while it gave another, Fe₂VAl, a false gap of about 1 eV. In later tests with the DFT code on ScAs and WSi₂, whose bands overlap by over 1 eV, it had the right signs, and missed their small coefficients by up to 7 μV/K. In our tests on 16 doped crystals with gaps under 1 eV in r²SCAN, it missed 66 measured coefficients by 20 μV/K in the median, and nine in ten by under 70."}, "notes": ["BoltzTraP2 interpolated the bands from 302 k-points that symmetry leaves distinct, and misses further points near the edges by about 2 meV.", "The undoped values hang on the gap, and the coefficient above all on the assumption that electrons and holes have the same relaxation time. At 300 K they hold only for a perfect crystal, since a real one's defects can outnumber so few carriers.", "Each mass is that of one parabolic band with as many holes and the same conductivity or Seebeck coefficient. Those are of the holes alone, and count the undoped crystal's own among them.", "The values without an axis are for grains of all orientations side by side.", "While one sign of carrier conducts, the coefficient depends on how the relaxation time changes with energy, and not on its length. The second set of values has scattering in proportion to the density of states, which in doped crystals missed measurements by more, nearly always falling short, and sometimes had the wrong sign.", "The highest power factor is sought among the dopings of 10¹⁷ to 10²¹ per cm³ that give the coefficient the carriers' own sign, and leave the Fermi level within 0.5 eV of the gap.", "Doping only moves the Fermi level in the static crystal's bands, which is crude at 10²¹ per cm³. Phonon drag and polarons are left out, and whether the crystal can be so doped or so heated isn't calculated."], "caution": "Some of these results are doubtful; see the notes after them.", "values": {"net_doping_per_cm3": [1e+18, 1e+19, 1e+20, 1e+21], "seebeck_coefficient_microvolt_per_K": {"300 K": [402, 254, 172, 66], "600 K": [227, 432, 266, 111], "900 K": [-90, 210, 315, 142]}, "seebeck_coefficient_with_scattering_by_density_of_states_microvolt_per_K": {"300 K": [257, 84, -6, 25], "600 K": [-232, 187, 76, 40], "900 K": [-227, -216, 96, 54]}, "seebeck_coefficient_by_axis_microvolt_per_K": {"a": {"300 K": [427, 283, 189, 66], "600 K": [335, 452, 276, 110], "900 K": [-4, 293, 321, 140]}, "c": {"300 K": [374, 218, 139, 66], "600 K": [75, 394, 243, 114], "900 K": [-180, 76, 301, 147]}}, "conductivity_over_relaxation_time_1e18_per_ohm_m_s": {"300 K": [0.097, 0.87, 6.8, 51], "600 K": [0.12, 0.62, 5.7, 46], "900 K": [0.86, 0.83, 4.8, 40]}, "conductivity_over_relaxation_time_by_axis_1e18_per_ohm_m_s": {"a": {"300 K": [0.078, 0.73, 6.7, 56], "600 K": [0.1, 0.62, 5.9, 50], "900 K": [0.66, 0.77, 5.0, 43]}, "c": {"300 K": [0.14, 1.2, 7.0, 40], "600 K": [0.15, 0.63, 5.3, 38], "900 K": [1.3, 0.96, 4.3, 34]}}, "undoped_seebeck_coefficient_microvolt_per_K": {"300 K": -172, "600 K": -133, "900 K": -121}, "undoped_seebeck_coefficient_with_scattering_by_density_of_states_microvolt_per_K": {"300 K": -409, "600 K": -306, "900 K": -222}, "undoped_seebeck_coefficient_by_axis_microvolt_per_K": {"a": {"300 K": -92, "600 K": -32, "900 K": -44}, "c": {"300 K": -245, "600 K": -232, "900 K": -198}}, "undoped_conductivity_over_relaxation_time_1e18_per_ohm_m_s": {"300 K": 0.0011, "600 K": 0.13, "900 K": 0.91}, "undoped_conductivity_over_relaxation_time_by_axis_1e18_per_ohm_m_s": {"a": {"300 K": 0.00078, "600 K": 0.095, "900 K": 0.68}, "c": {"300 K": 0.0017, "600 K": 0.19, "900 K": 1.4}}, "undoped_carriers_of_each_sign_per_cm3": {"300 K": 3900000000000000.0, "600 K": 5.3e+17, "900 K": 4.1e+18}, "fermi_level_below_the_valence_band_top_eV": {"300 K": [-0.04, 0.03, 0.12, 0.25], "600 K": [-0.18, -0.07, 0.06, 0.23], "900 K": [-0.26, -0.19, -0.02, 0.2]}, "conductivity_mass_in_electron_masses": {"300 K": [0.29, 0.32, 0.42, 0.56], "600 K": [0.45, 0.46, 0.49, 0.61], "900 K": [0.57, 0.58, 0.59, 0.71]}, "seebeck_mass_in_electron_masses": {"300 K": [0.49, 0.7, 1.6, 2.3], "600 K": [1.5, 1.5, 1.8, 2.0], "900 K": [1.8, 1.8, 1.9, 1.9]}, "highest_power_factor_over_relaxation_time_1e10_W_per_m_K2_s": {"300 K": 25, "600 K": 61, "900 K": 84}, "doping_at_that_power_factor_per_cm3": {"300 K": 3e+20, "600 K": 6e+20, "900 K": 7e+20}, "seebeck_coefficient_at_that_power_factor_microvolt_per_K": {"300 K": 116, "600 K": 148, "900 K": 171}, "gap_of_these_bands_eV": 0.34}, "structure": {"cell": {"a": 8.652, "c": 5.04}, "sites": [["Cd", "4a", 0, 0, 0], ["Sb", "8f", 0.4569, 0.25, 0.125]], "relaxed_in": "r²SCAN+rVV10", "starting_structure": "a calculated one from the Alexandria database"}, "ground_state": {"method": "r²SCAN+rVV10", "program": "dft", "energy_above_hull_meV_per_atom": 20, "magnetic_order": "none"}, "notes_on_the_results": {"notes": ["The bands are r²SCAN's, corrected by a fit to HSE06's own levels at 40 k-points. Near the edges the fit misses a point that is left out of it by about 5 meV, on average.", "The bands have a gap of 0.34 eV, against a gap of 0.12 eV in r²SCAN with spin–orbit coupling. HSE06 was made self-consistent on a thin k-mesh, which can widen a narrow gap by about 0.05 eV.", "Within 0.3 eV of their top, the valence bands have maxima at the zone-boundary point k = (1, 0, 0) (one valley), at a point near k = (0.04, 0.04, 0.64) (2 valleys, with one spin, 0.10 eV lower), at a point near k = (0.01, 0, 0.65) (2 valleys, with one spin, 0.16 eV lower), at a point near k = (0.29, 0, 0.38) (2 valleys, with one spin, 0.22 eV lower) and further off at other points. Here k is in the reciprocal axes of the conventional cell. Valleys with a barrier of under 15 meV between them count as one. Where the coupling parts the spins, a valley that is named for a point may lie beside it.", "The undoped crystal's own electrons and holes change the coefficient by 10 μV/K or more up to 10¹⁸ per cm³ at 600 K and up to 10¹⁹ at 900 K, and the second set's often at heavier doping and lower temperature too. Those values, of which some even have their sign reversed, hang on the gap, and on giving electrons and holes the same relaxation time.", "The remaining notes are on the crystal's structure and ground state.", "In r²SCAN+rVV10, a gap as narrow as this crystal's is often half the real one, or less."]}, "run_times": {"this_property": ["r²SCAN single point, 2 runs (6 atoms): 7 s (45 k-points) and 12 s (180 k-points) on 4 vCPUs (AMD EPYC).", "r²SCAN single point with band energies, 2 runs (6 atoms, 108 k-points): 12 s (bands at 23 k-points) and 24 s (bands at 84 k-points) on 4 vCPUs (AMD EPYC).", "r²SCAN+SOC single point with band energies, 5 runs (6 atoms, 96 k-points): from 15 s (bands at 29 k-points) to 59 s (bands at 99 k-points) on 16 vCPUs (AMD EPYC), summing to 2.5 min.", "r²SCAN+SOC single point with band energies (6 atoms, 96 k-points, bands at 8 k-points): 59 s on 4 vCPUs (AMD EPYC).", "Gaussian-process model of a hybrid's correction to the bands, 3 runs: 1 to 2 s each on 4 vCPUs (AMD EPYC), summing to 4 s.", "HSE06+SOC single point with band energies, 2 runs (6 atoms, 24 k-points, light settings): 2.4 min (bands at 14 k-points) and 3.1 min (bands at 18 k-points) on 16 vCPUs (AMD EPYC).", "BoltzTraP2, band interpolation and Boltzmann transport (6 atoms, 12 bands, 302 irreducible k-points): 8 s on 4 vCPUs (AMD EPYC).", "BoltzTraP2, band interpolation and search for valleys (6 atoms, 12 bands, 302 irreducible k-points): 6 s on 4 vCPUs (AMD EPYC).", "Together these used 2.3 vCPU-hours."]}}